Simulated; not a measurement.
{"formula": "ScPd9Sb2", "space_group": "P4/mmm", "property": "plasma frequency and Fermi velocity", "method": {"name": "r²SCAN", "program": "The DFT code and BoltzTraP2 26.3.1", "known_error": "In our tests on 28 metals, its plasma frequencies missed the measured ones by 13% in the median and were mostly too high, most of all in the magnets Fe and FeSn, at 1.7 and 2.6 times the measured."}, "notes": ["BoltzTraP2 interpolated the bands from 693 irreducible k-points. The sums over the Fermi surface are at 300 K, without spin–orbit coupling. The plasma frequency is Drude's, unscreened. All electrons are taken to have one mean free path λ, which isn't calculated. Correlations that make electrons heavier are left out."], "values": {"plasma_frequency_eV": 2.8, "rms_fermi_velocity_1e5_m_per_s": 3.59, "resistivity_times_mean_free_path_1e-16_ohm_m2": 24.8, "lowest_plasma_frequency_eV": 1.92, "highest_plasma_frequency_eV": 3.15, "resistivity_times_mean_free_path_along_best_axis_1e-16_ohm_m2": 19.7, "resistivity_times_mean_free_path_along_worst_axis_1e-16_ohm_m2": 52.4}, "structure": {"cell": {"a": 4.009, "c": 11.972}, "sites": [["Sc", "1a", 0, 0, 0], ["Pd", "1c", 0.5, 0.5, 0], ["Pd", "2e", 0, 0.5, 0.5], ["Pd", "2h", 0.5, 0.5, 0.3354], ["Pd", "4i", 0, 0.5, 0.1652], ["Sb", "2g", 0, 0, 0.3294]], "relaxed_in": "r²SCAN", "starting_structure": "a calculated one from the Alexandria database"}, "ground_state": {"method": "r²SCAN", "program": "dft", "energy_above_hull_meV_per_atom": 30, "magnetic_order": "none"}, "notes_on_the_results": {"notes": ["The plasma frequency is 3.15 eV in the ab plane and 1.92 along c, with a root mean square of 2.80. On their own k-mesh, these sums have 0.37 states per eV and atom at the Fermi level.", "The resistivity times λ is 19.7 × 10⁻¹⁶ Ω m² in the ab plane and 52.4 along c, with a harmonic mean of 24.8."]}, "run_times": {"this_property": ["r²SCAN single point with band energies (12 atoms, 256 k-points, bands at 50 k-points): 22 s on 4 vCPUs (AMD EPYC).", "r²SCAN single point with band energies, 6 runs (12 atoms, 256 k-points): from 15 s (bands at 115 k-points) to 26 s (bands at 320 k-points) on 16 vCPUs (AMD EPYC), summing to 2.2 min.", "BoltzTraP2, band interpolation and Boltzmann transport, 4 runs (12 atoms, 8 bands): from 4 s (50 irreducible k-points) to 9 s (693 irreducible k-points) on 4 vCPUs (AMD EPYC), summing to 22 s.", "Together these used 38 vCPU-minutes."]}}